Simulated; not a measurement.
{"formula": "BaCa2LaPd", "space_group": "P4/mmm", "property": "Bader charges", "method": {"name": "r²SCAN, with Bader's analysis of the density", "program": "our DFT code", "known_error": "In our tests on over 100 crystals, our DFT code's and VASP's mean charges of an element differed by 0.01 e in the median, and by about 0.3 e at most, in perchlorates, where our DFT code's match a calculation with all the electrons."}, "notes": ["A Bader charge is not an oxidation state: in a salt it's usually smaller, and in an alloy it also counts how the atoms share the space.", "Our own script averages the atoms' charges, and gives any maximum of the density on a bond between two like atoms of a non-metal or metalloid to those atoms.", "Electrons between the atoms, as in an electride, count as an atom's unless the density has a maximum there."], "values": {"mean_charges_e": {"Ba": 0.6, "Ca": 1.13, "La": 0.04, "Pd": -2.9}, "mean_basin_volumes_Å3": {"Ba": 44.3, "Ca": 21.8, "La": 52.0, "Pd": 58.0}}, "structure": {"cell": {"a": 5.934, "c": 5.621}, "sites": [["Ba", "1a", 0, 0, 0], ["Ca", "2e", 0, 0.5, 0.5], ["La", "1c", 0.5, 0.5, 0], ["Pd", "1d", 0.5, 0.5, 0.5]], "relaxed_in": "r²SCAN", "starting_structure": "a calculated one from the Alexandria database"}, "ground_state": {"method": "r²SCAN", "program": "our DFT code", "energy_above_hull_meV_per_atom": 38, "magnetic_order": "none"}, "run_times": {"this_property": ["Our DFT code, r²SCAN single point with Bader charges (5 atoms, 432 k-points): 17 s on 4 vCPUs (AMD EPYC)."]}}